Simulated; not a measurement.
{"formula": "RbCrP2Se3S4", "space_group": "C2", "property": "band gap and magnetic moments under pressure", "method": {"name": "r²SCAN+rVV10, from cells of slightly less and more volume with the shape and atoms relaxed, at 0 K", "program": "dft", "known_error": "In our tests of r²SCAN on nine mostly stiff crystals without moments, the gap's dE/d ln V was on average 1.0 eV from the measured one and its dE/dP 7 meV per GPa, though a soft crystal's error per GPa can be many times that, and those tests say nothing of a magnet's slopes."}, "notes": ["The remaining notes are on the crystal's structure and ground state.", "Without a U, the gap in r²SCAN+rVV10 of a compound with moments on an open d shell can be several times too narrow.", "r²SCAN+rVV10 can choose the wrong magnetic order, or give one to a crystal that really has none."], "caution": "Some of these results are doubtful; see the notes after them.", "structure": {"cell": {"a": 8.873, "b": 9.691, "c": 6.604, "beta": 96.11}, "sites": [["Rb", "2a", 0, 0, 0], ["Cr", "2b", 0, 0.623, 0.5], ["P", "4c", 0.204, 0.28, 0.5799], ["Se", "2b", 0, 0.1373, 0.5], ["Se", "4c", 0.1575, 0.6497, 0.2031], ["S", "4c", 0.1448, 0.4553, 0.7152], ["S", "4c", 0.1738, 0.7945, 0.6609]], "relaxed_in": "r²SCAN+rVV10", "starting_structure": "a calculated one from the Open Quantum Materials Database"}, "values": {"gap_slope_with_pressure_meV_per_GPa": -20.9, "gap_slope_with_log_volume_eV": 0.44, "least_direct_gap_slope_with_log_volume_eV": 0.48, "log_moment_slope_with_log_volume": 0.1, "hydrostatic_bulk_modulus_GPa": 20.9}, "ground_state": {"method": "r²SCAN+rVV10", "program": "dft", "energy_above_hull_meV_per_atom": 2, "band_gap_eV": 1.98, "magnetic_order": "antiferromagnetic"}, "notes_on_the_results": {"notes": ["With 2% less and more volume (steps of 0.02 in ln V), and the shape and atoms relaxed, in the same magnetic order, the pressure changes by +0.45 and −0.38 GPa, which is a bulk modulus of 20.9 GPa. Each 1% of volume changes a by 0.14%, b by 0.25% and c by 0.61%, and the angles too.", "The r²SCAN+rVV10 gap changes by −11 meV when squeezed and by +6 meV when stretched, so dE/d ln V is 0.44 eV and dE/dP is −20.9 meV per GPa. The two sides differ, so that slope is rough.", "The least direct gap changes by −12 meV when squeezed and by +7 meV when stretched, so its dE/d ln V is 0.48 eV and its dE/dP is −22.9 meV per GPa. The two sides differ, so that slope is rough.", "The integral of the spin density's size, which is 0.33 μB per atom, changes by −0.21% when squeezed and by +0.20% when stretched, so d ln m/d ln V is 0.10.", "A slope of under 1 eV in the volume is within the method's error, so even its sign is unsure."]}, "run_times": {"this_property": ["r²SCAN+rVV10 relaxation in a fixed cell, 7 runs (22 atoms, 75 k-points, spin-polarised): from 37 s (1 step) to 2.2 min (6 steps) on 16 vCPUs (Intel Xeon), summing to 11 min.", "r²SCAN+rVV10 single point with band energies, 3 runs (22 atoms, 75 k-points, bands at 42 k-points, spin-polarised): 35 to 84 s each on 16 vCPUs, summing to 3.0 min.", "Together these used 3.7 vCPU-hours."]}}